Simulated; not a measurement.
{"formula": "LiCa3OsO6", "space_group": "R-3c", "property": "relaxed structure and ground state", "method": {"name": "MS2", "program": "VASP 6.6.1", "in_general": "The crystal is relaxed with density functional theory in VASP, a plane-wave PAW code, using MS2, a meta-GGA functional, with spin. DFT starts from a learned potential's guess (PET-MAD or PET-OMat) where that lies near the starting structure, and from the starting structure too where the guess goes far. A few collinear magnetic orders are tried wherever a moment survives, and the relaxation keeps the starting symmetry unless such an order lowers it. All this is at 0 K, for perfectly ordered crystals, without zero-point energy, spin–orbit coupling, a Hubbard U or long-range dispersion forces. VASP gives the energies, forces and stresses, and our own optimiser moves the atoms and the cell, with the stress corrected for the finite cutoff. In our tests, runs on one structure settled in states up to 0.17 eV per atom apart, and volumes were up to 8% too small."}, "values": {"volume_Å3_per_atom": 12.0, "density_g_per_cm3": 5.2, "formation_energy_eV_per_atom": -2.335, "band_gap_eV": 1.11, "least_direct_gap_eV": 1.11, "magnetic_order": "antiferromagnetic", "net_spin_moment_μB_per_formula_unit": 0.0, "largest_atomic_spin_moment_μB": 1.27}, "structure": {"cell": {"a": 9.233, "c": 10.731}, "sites": [["Li", "6a", 0, 0, 0.25], ["Ca", "18e", 0.3558, 0, 0.25], ["Os", "6b", 0, 0, 0], ["O", "36f", 0.0272, 0.1841, 0.3931]], "relaxed_in": "MS2", "starting_structure": "a measured one from the Crystallography Open Database", "before_relaxation": {"space_group": "R-3c", "cell": {"a": 9.274, "c": 10.78}, "sites": [["Li", "6a", 0, 0, 0.25], ["Ca", "18e", 0.3543, 0, 0.25], ["Os", "6b", 0, 0, 0], ["O", "36f", 0.0277, 0.1835, 0.3943]]}}, "measured": ["Measured at 290 K: a = 9.274 Å and c = 10.780 Å (Shi et al., Journal of the American Chemical Society, 2010; COD 4102563). The relaxed volume is 1.3% smaller. In the measured cell, the relaxed fractional coordinates put every atom within 0.02 Å of its measured place."], "notes_on_the_results": {"notes": ["Relaxed LiCa₃OsO₆: space group R-3c, 22 atoms in the primitive cell, 12.00 Å³ per atom, 5.20 g/cm³", "Neighbours: Li has 6 O at 2.21 Å [distorted LiO₆ trigonal prism]. Ca has 8 O at 2.31 to 2.72 Å. Os has 6 O at 1.96 Å [OsO₆ octahedron]. O has 1 Os at 1.96 Å, 1 Li at 2.21 Å and 4 Ca at 2.31 to 2.72 Å. The shortest Li–Os distance is 2.68 Å, Ca–Os 3.11 Å, Li–Ca 3.28 Å and Ca–Ca 3.48 Å.", "Formation energy: −2.335 eV per atom, from bcc Li (space group Im-3m), fcc Ca (space group Fm-3m), hcp Os (space group P6_3/mmc) and O₂ molecules.", "Magnetism: antiferromagnetic, with no net moment. Spins are opposed in all of the Os–Os pairs at 5.37 Å and in all at 5.62 Å. The spins form alternating (101) layers, 3.2 Å apart. The moments within atomic spheres, whose radii are about 0.4 of each atom's shortest bond and so grow with it, are Os ±1.27, O ±0.11 μB.", "This is the lowest state found from seven collinear starts. On the structure relaxed from parallel spins, rougher runs with fewer k-points give the states these energies in meV per Os, by the share of Os–Os pairs that are opposed: this order (all at 5.37 Å, all at 5.63 Å and none at 6.43 Å), −64; all at 5.37 Å, 1/3 at 5.63 Å and 2/3 at 6.43 Å, −45; half at 5.37 Å, half at 5.63 Å and all at 6.43 Å, −41; half at 5.37 Å, half at 5.63 Å and 1/3 at 6.43 Å, −37; parallel, 0. With each relaxed and with the full k-points, this state lies 65 meV per Os below parallel spins. The list leaves out further states, from −27 up.", "Band gap (MS2): 1.11 eV, direct, at the zone-boundary point k = (0.5, 0, 0.5). Here k is in the reciprocal axes of the conventional cell."]}, "run_times": {"this_calculation": ["The learned potential PET-MAD, first guess at the structure, which DFT may not use (22 atoms): 15 s on 4 vCPUs (Intel Xeon).", "VASP, MS2 single point, 5 runs (22 atoms, light settings): from 4.6 min (54 k-points) to 16 min (4×4×4 k-mesh, spin-polarised) on 4 vCPUs (AMD EPYC), summing to 60 min.", "VASP, MS2 single point, 8 runs (spin-polarised): from 5.8 min (22 atoms, 108 k-points) to 41 min (44 atoms, 32 k-points, light settings) on 16 vCPUs, summing to 2.4 h.", "The learned potential PET-OMat, finite-difference Hessian to precondition DFT's relaxation, 2 runs (22 atoms): 10 s each on 4 vCPUs (Intel Xeon).", "VASP, MS2 relaxation, 2 runs (22 atoms, spin-polarised, 3 steps): 8.9 min (3×3×3 k-mesh) and 12 min (54 k-points) on 16 vCPUs.", "VASP, MS2 single point with band energies (22 atoms, 108 k-points, bands at 63 k-points, spin-polarised): 19 min on 16 vCPUs (AMD EPYC).", "Together these used 53 vCPU-hours."]}}